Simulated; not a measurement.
{"formula": "VNiPd6", "space_group": "P4/mmm", "property": "electric field gradients and quadrupole couplings", "method": {"name": "r²SCAN", "program": "our DFT code", "known_error": "In our tests on 74 crystals, none a known magnet or with a U, 83 quadrupole couplings lay typically 10% from the measured ones, but small ones can be far off, and in four salts with nearly degenerate d orbitals Fe's Mössbauer splittings were mostly 1.6 to 3 times too large."}, "notes": ["The gradients are for atoms at rest. Vzz is the tensor's principal value of largest size. A coupling is the size of eQVzz/h, for the isotope's tabulated quadrupole moment Q (Stone, IAEA, INDC(NDS)-0833, 2021). A site's number counts its element's sites in the structure's order.", "The gradient at Ni is less sure than the known error says. In our repeats of gradients over 0.3 × 10²¹ V/m² that passed our other checks, our DFT code's and VASP's sizes differed by over a quarter at 17 of 48 sites of Ni and 12 of 44 of Ir, against 4% of all others.", "The gradients are those of the magnetic state, whose order, uneven filling of the orbitals or slight distortion can give a site a gradient or an asymmetry that the structure's symmetry forbids. Where it makes a site's atoms differ, the largest is given. An NQR line leaves out the hyperfine field of that order, which would split it.", "The remaining notes are on the crystal's structure and ground state.", "r²SCAN can give a metal moments that are too large, or that the real one lacks, and can choose the wrong order."], "caution": "Some of these results are doubtful; see the notes after them.", "values": {"sites": {"V": {"Vzz_1e21_V_per_m2": -1.68, "asymmetry": 0.0, "Vzz_axis": "along c", "isotope": "51V", "quadrupole_coupling_size_MHz": 2.12, "highest_NQR_line_MHz": 0.453}, "Ni": {"Vzz_1e21_V_per_m2": 10.8, "asymmetry": 0.0, "isotope": "61Ni", "quadrupole_coupling_size_MHz": 42.3, "highest_NQR_line_MHz": 21.1}, "Pd1": {"Vzz_1e21_V_per_m2": 4.69, "asymmetry": 0.67, "isotope": "105Pd", "quadrupole_coupling_size_MHz": 74.8, "highest_NQR_line_MHz": 20.9}, "Pd2": {"Vzz_1e21_V_per_m2": -4.88, "asymmetry": 0.21, "isotope": "105Pd", "quadrupole_coupling_size_MHz": 77.8, "highest_NQR_line_MHz": 23.2}}}, "structure": {"cell": {"a": 5.455, "c": 3.848}, "sites": [["V", "1a", 0, 0, 0], ["Ni", "1c", 0.5, 0.5, 0], ["Pd", "2f", 0, 0.5, 0], ["Pd", "4k", 0.2478, 0.2478, 0.5]], "relaxed_in": "r²SCAN", "starting_structure": "a calculated one from the Alexandria database"}, "ground_state": {"method": "r²SCAN", "program": "our DFT code", "energy_above_hull_meV_per_atom": 29, "magnetic_order": "antiferromagnetic"}, "notes_on_the_results": {"notes": ["By Löwdin's projections, V's d orbitals hold 3.67 electrons, and dxy + dx²−y² − (dxz + dyz)/2 − dz² is −0.07, with z along the axis of Vzz. These counts move charge from anions to cations, so they compare only between sites with like neighbours, and to about 0.03 electron. A positive imbalance makes Vzz more positive, but uneven p orbitals, which aren't counted, often outweigh it.", "The gradient at Pd1 and Pd2 is what is left of large parts that cancel. In our repeats of gradients over 0.3 × 10²¹ V/m² that passed our other checks, our DFT code's and VASP's sizes differed by over a quarter at 3 of 36 sites of Pd and 12 of 55 of Pt.", "At Ni, Pd1 and Pd2, a coarser mesh of k-points may change the gradient by up to a quarter, or by 0.04 × 10²¹ V/m² where it is small."]}, "run_times": {"this_property": ["Our DFT code, r²SCAN single point with electric field gradients, 2 runs (16 atoms, spin-polarised): 38 s (392 k-points) and 61 s (810 k-points) on 16 vCPUs (AMD EPYC).", "Our DFT code, r²SCAN single point (16 atoms, 392 k-points, spin-polarised): 44 s on 16 vCPUs (AMD EPYC).", "Together these used 38 vCPU-minutes."]}}